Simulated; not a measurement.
{"formula": "Bi3Mn4O12(NO3)", "space_group": "P312", "property": "electric field gradients and quadrupole couplings", "method": {"name": "r²SCAN+U+rVV10 (U = 1.7 eV on Mn)", "program": "dft", "known_error": "In our tests on 74 crystals, none a known magnet or with a U, 83 quadrupole couplings lay typically 10% from the measured ones, but small ones can be far off, and in four salts with nearly degenerate d orbitals Fe's Mössbauer splittings were mostly 1.6 to 3 times too large."}, "notes": ["The gradients are for atoms at rest. Vzz is the tensor's principal value of largest size. A coupling is the size of eQVzz/h, for the isotope's tabulated quadrupole moment Q (Stone, IAEA, INDC(NDS)-0833, 2021, and for Bi arXiv:2503.19488). A site's number counts its element's sites in the structure's order. The gradients are calculated with harder PAW data than usual, which can change the gradients at elements other than Bi by about a tenth.", "Spin–orbit coupling is left out, which can move the gradients at and beside Bi. In our tests it moved some heavy elements' by next to nothing, and Bi's in Bi₂Se₃ by over half.", "The remaining notes are on the crystal's structure and ground state.", "In our tests on oxides, the gap in r²SCAN with a U missed measured ones by 0.5 eV on average, and was about as often too wide as too narrow.", "With spin–orbit coupling a gap in r²SCAN+U+rVV10 is usually too narrow, so it needn't be nearer the real one than the gap without.", "r²SCAN+U+rVV10 can choose the wrong magnetic order, or give one to a crystal that really has none."], "caution": "Some of these results are doubtful; see the notes after them.", "structure": {"cell": {"a": 4.961, "c": 13.038}, "sites": [["Bi", "1a", 0, 0, 0], ["Bi", "2g", 0, 0, 0.3565], ["Mn", "2h", "1/3", "2/3", 0.1862], ["Mn", "2i", "2/3", "1/3", 0.1866], ["N", "1d", "1/3", "2/3", 0.5], ["O", "3k", 0.4792, 0.5208, 0.5], ["O", "6l", 0.0008, 0.3634, 0.7297], ["O", "6l", 0.3763, 0.0003, 0.1093]], "relaxed_in": "r²SCAN+U+rVV10 (U = 1.7 eV on Mn)", "starting_structure": "a calculated one from the Materials Project"}, "values": {"sites": {"Bi1": {"Vzz_1e21_V_per_m2": -15.2, "asymmetry": 0.15, "Vzz_axis": "along c", "isotope": "209Bi", "quadrupole_coupling_size_MHz": 155, "highest_NQR_line_MHz": 25.9}, "Bi2": {"Vzz_1e21_V_per_m2": -50.3, "asymmetry": 0.03, "Vzz_axis": "along c", "isotope": "209Bi", "quadrupole_coupling_size_MHz": 513, "highest_NQR_line_MHz": 85.6}, "Mn1": {"Vzz_1e21_V_per_m2": 0.4, "asymmetry": 0.57, "isotope": "55Mn", "quadrupole_coupling_size_MHz": 3.22, "highest_NQR_line_MHz": 0.916}, "Mn2": {"Vzz_1e21_V_per_m2": 0.38, "asymmetry": 0.6, "isotope": "55Mn", "quadrupole_coupling_size_MHz": 3.02, "highest_NQR_line_MHz": 0.853}, "N": {"Vzz_1e21_V_per_m2": -0.132, "asymmetry": 0.07, "isotope": "14N", "quadrupole_coupling_size_MHz": 0.065, "highest_NQR_line_MHz": 0.05}, "O1": {"Vzz_1e21_V_per_m2": 20.4, "asymmetry": 0.86, "isotope": "17O", "quadrupole_coupling_size_MHz": 12.7, "highest_NQR_line_MHz": 3.43}, "O2": {"Vzz_1e21_V_per_m2": -7.85, "asymmetry": 0.72, "isotope": "17O", "quadrupole_coupling_size_MHz": 4.86, "highest_NQR_line_MHz": 1.35}, "O3": {"Vzz_1e21_V_per_m2": -8.94, "asymmetry": 0.05, "isotope": "17O", "quadrupole_coupling_size_MHz": 5.53, "highest_NQR_line_MHz": 1.66}}}, "ground_state": {"method": "r²SCAN+U+rVV10", "program": "dft", "energy_above_hull_meV_per_atom": 0, "magnetic_order": "antiferromagnetic"}, "notes_on_the_results": {"notes": ["By Löwdin's projections, Bi1's p orbital along the axis of Vzz holds 0.52 electrons, and the two across it 0.46 each on average; Bi2's p orbital along the axis of Vzz holds 0.67 electrons, and the two across it 0.47 each on average. These counts move charge from anions to cations, so they compare only between sites with like neighbours, and to about 0.03 electron. In our tests such counts followed large changes of a gradient, but not always those of about 10%.", "The gradients are those of the magnetic state, whose order, uneven filling of the orbitals or slight distortion can give a site a gradient or an asymmetry that the structure's symmetry forbids. Where it makes a site's atoms differ, the largest is given. Vzz runs from −8.94 to −8.35 at O3. An NQR line leaves out the hyperfine field of that order, which would split it.", "Where the asymmetry is near 1, Vzz's sign and axis say little.", "The remaining notes are on the crystal's structure and ground state.", "The crystal's relaxation began in space group P3 with 23 atoms in the primitive cell, and ended within 0.03 Å of the higher symmetry of space group P312.", "The ground state's band edges weren't searched for again with spin–orbit coupling, so its gap with that may be too wide."]}, "run_times": {"this_property": ["r²SCAN+U+rVV10 single point with electric field gradients (46 atoms, 128 k-points, spin-polarised, 800 eV cutoff): 8.4 min on 32 vCPUs (AMD EPYC).", "r²SCAN+U+rVV10 single point (46 atoms, 128 k-points, spin-polarised): 10 min on 16 vCPUs (AMD EPYC).", "Together these used 7.1 vCPU-hours."]}}